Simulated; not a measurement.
{"formula": "La6Au5Ga", "space_group": "Immm", "property": "electric field gradients and quadrupole couplings", "method": {"name": "r²SCAN", "program": "dft", "known_error": "These runs use's own PAW data, which differ from the ground state's."}, "notes": ["The gradients are for atoms at rest. Vzz is the tensor's principal value of largest size. A coupling is the size of eQVzz/h, for the isotope's tabulated quadrupole moment Q (Stone, IAEA, INDC(NDS)-0833, 2021). A site's number counts its element's sites in the structure's order.", "Spin–orbit coupling is left out, which can move the gradients at and beside Au. In our tests it moved some heavy elements' by next to nothing, and Bi's in Bi₂Se₃ by over half."], "caution": "Some of these results are doubtful; see the notes after them.", "structure": {"cell": {"a": 5.317, "b": 7.561, "c": 16.051}, "sites": [["La", "4g", 0, 0.2453, 0], ["La", "8l", 0, 0.2502, 0.3318], ["Au", "2b", 0, 0.5, 0.5], ["Au", "4i", 0, 0, 0.1672], ["Au", "4j", 0.5, 0, 0.3433], ["Ga", "2c", 0.5, 0.5, 0]], "relaxed_in": "r²SCAN", "starting_structure": "a calculated one from the Alexandria database"}, "values": {"sites": {"La1": {"Vzz_1e21_V_per_m2": 0.76, "asymmetry": 0.82, "isotope": "139La", "quadrupole_coupling_size_MHz": 3.79, "highest_NQR_line_MHz": 0.753}, "La2": {"Vzz_1e21_V_per_m2": -0.54, "asymmetry": 0.73, "isotope": "139La", "quadrupole_coupling_size_MHz": 2.69, "highest_NQR_line_MHz": 0.545}, "Au1": {"Vzz_1e21_V_per_m2": 5.74, "asymmetry": 0.72, "Vzz_axis": "along a", "isotope": "197Au", "quadrupole_coupling_size_MHz": 75.9, "highest_NQR_line_MHz": 41.1}, "Au2": {"Vzz_1e21_V_per_m2": 2.23, "asymmetry": 0.83, "Vzz_axis": "along c", "isotope": "197Au", "quadrupole_coupling_size_MHz": 29.5, "highest_NQR_line_MHz": 16.4}, "Au3": {"Vzz_1e21_V_per_m2": -2.79, "asymmetry": 0.78, "Vzz_axis": "along a", "isotope": "197Au", "quadrupole_coupling_size_MHz": 36.9, "highest_NQR_line_MHz": 20.2}, "Ga": {"Vzz_1e21_V_per_m2": 2.34, "asymmetry": 0.53, "isotope": "69Ga", "quadrupole_coupling_size_MHz": 9.66, "highest_NQR_line_MHz": 5.05}}}, "ground_state": {"method": "r²SCAN", "program": "dft", "energy_above_hull_meV_per_atom": 67, "magnetic_order": "none"}, "notes_on_the_results": {"notes": ["At Au2, a coarser mesh of k-points changes the gradient by 7%.", "By Löwdin's projections in the DFT code, Au1's d orbitals hold 9.60 electrons, and dxy + dx²−y² − (dxz + dyz)/2 − dz² is +0.01, with z along the axis of Vzz; Au2's d orbitals hold 9.59 electrons, and dxy + dx²−y² − (dxz + dyz)/2 − dz² is 0.00, with z along the axis of Vzz; Au3's d orbitals hold 9.59 electrons, and dxy + dx²−y² − (dxz + dyz)/2 − dz² is 0.00, with z along the axis of Vzz. These counts move charge from anions to cations, so they compare only between sites with like neighbours, and to about 0.03 electron. A positive imbalance makes Vzz more positive, but uneven p orbitals, which aren't counted, often outweigh it.", "The gradient at Au1, Au2 and Au3 is less sure than the known error says. Those of linear gold(I) were 11 to 38% too small, and those of square-planar gold(III) up to 1.9 mm/s off, most of all where the measured one is near zero.", "At La1, La2 and Ga, a coarser mesh of k-points may change the gradient by up to a quarter, or by 0.04 × 10²¹ V/m² where it is small.", "Where the asymmetry is near 1, Vzz's sign and axis say little."]}, "run_times": {"this_property": ["r²SCAN single point with electric field gradients (12 atoms, 576 k-points): 5.1 min on 4 vCPUs (Intel Xeon).", "r²SCAN single point with electric field gradients on a coarser k-mesh as a check (12 atoms, 320 k-points): 35 s on 4 vCPUs (Intel Xeon).", "r²SCAN single point (12 atoms, 320 k-points): 26 s on 16 vCPUs (Intel Xeon).", "Together these used 30 vCPU-minutes."]}}